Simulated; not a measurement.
{"formula": "KBr", "space_group": "Fm-3m", "property": "the optical frequencies, with the atoms that move in each", "method": {"name": "lattice dynamics at Γ, starting from the crystal as relaxed in r²SCAN+D3", "program": "our DFT code", "run_in": "r²SCAN+D3", "as_run": ["Our DFT code calculated the vibrations at Γ by perturbation theory in r²SCAN+D3, for the relaxed crystal."], "in_general": "The harmonic frequencies at the zone centre of the primitive cell are calculated in the ground state's own method and magnetic order, for a metal or an insulator. They leave out the longitudinal shift, anharmonicity and the rest of the zone, so they can't show that a crystal is stable. Against 15 or more crystals' measurements, r²SCAN's and HSE06's highest frequency was typically 2 or 3% off, more if soft. Our DFT code gives the force constants, or VASP the forces on displaced atoms, from which our own scripts take them. The scripts impose the crystal's symmetry and the acoustic sum rule, and find the modes."}, "notes": ["Our DFT code calculated the vibrations at Γ by perturbation theory in r²SCAN+D3, for the relaxed crystal."], "values": {"lowest_optical_vibration_at_Γ_in_cm⁻¹": 123, "highest_vibration_at_Γ_without_the_longitudinal_shift_in_cm⁻¹": 123}, "structure": {"cell": {"a": 6.547}, "sites": [["K", "4a", 0, 0, 0], ["Br", "4b", 0.5, 0.5, 0.5]], "relaxed_in": "r²SCAN+D3", "starting_structure": "a measured one from the Crystallography Open Database"}, "notes_on_the_results": {"notes": ["Optical vibrations at Γ in cm⁻¹: 123 (×3). Its kinetic energy is 67% K and 33% Br. In a polar crystal these are the transverse frequencies.", "Each element's frequency in cm⁻¹, if one of its atoms moved in every primitive cell, all in step, with the other atoms held, as a root mean square over sites and directions: K 101 and Br 71. The root mean square of all the frequencies at Γ, with the three acoustic ones as zero, is 87 cm⁻¹."]}, "run_times": {"this_calculation": ["Our DFT code, r²SCAN+D3 DFPT Γ-point phonons with their ground state (2 atoms, 5×5×5 k-mesh): 15 s on 4 vCPUs (Intel Xeon)."]}}